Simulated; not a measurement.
{"formula": "RhPt2", "space_group": "Cmcm", "property": "Bader charges", "method": {"name": "r²SCAN, with Bader's analysis of the density", "program": "our DFT code", "known_error": "In our tests on over 100 crystals, our DFT code's and VASP's mean charges of an element differed by 0.01 e in the median, and by about 0.3 e at most, in perchlorates, where our DFT code's match a calculation with all the electrons."}, "notes": ["A Bader charge is not an oxidation state: in a salt it's usually smaller, and in an alloy it also counts how the atoms share the space.", "Our own script averages the atoms' charges, and gives any maximum of the density on a bond between two like atoms of a non-metal or metalloid to those atoms.", "Electrons between the atoms, as in an electride, count as an atom's unless the density has a maximum there.", "The values leave out spin–orbit coupling.", "The remaining notes are on the crystal's structure and ground state.", "The magnetic orders were compared without spin–orbit coupling, which is strong on Rh, and can change which is lowest.", "r²SCAN can give a metal moments that are too large, or that the real one lacks, and can choose the wrong order."], "caution": "The crystal's structure or ground state is in some doubt; see the notes after the results.", "structure": {"cell": {"a": 3.905, "b": 11.764, "c": 3.887}, "sites": [["Rh", "4c", 0, 0.0822, 0.25], ["Pt", "4c", 0, 0.4195, 0.25], ["Pt", "4c", 0, 0.7481, 0.25]], "relaxed_in": "r²SCAN", "starting_structure": "a calculated one from the Alexandria database"}, "values": {"mean_charges_e": {"Rh": 0.26, "Pt": -0.13}, "mean_basin_volumes_Å3": {"Rh": 13.4, "Pt": 15.6}}, "ground_state": {"method": "r²SCAN", "program": "our DFT code", "energy_above_hull_meV_per_atom": 6, "magnetic_order": "ferromagnetic"}, "notes_on_the_results": {"notes": ["The remaining notes are on the crystal's structure and ground state.", "The crystal lies 6 meV per atom above another structure of this formula, one from Alexandria in space group Immm."]}, "run_times": {"this_property": ["Our DFT code, r²SCAN single point with Bader charges (6 atoms, 972 k-points, spin-polarised): 1.7 min on 4 vCPUs (Intel Xeon)."]}}